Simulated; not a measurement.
{"formula": "PuMnBe2H8", "space_group": "P-31m", "property": "electric field gradients and quadrupole couplings", "method": {"name": "r²SCAN", "program": "dft", "known_error": "In our tests on 74 crystals, none a known magnet or with a U, 83 quadrupole couplings lay typically 10% from the measured ones, but small ones can be far off, and in four salts with nearly degenerate d orbitals Fe's Mössbauer splittings were mostly 1.6 to 3 times too large."}, "notes": ["The gradients are for atoms at rest. Vzz is the tensor's principal value of largest size. A coupling is the size of eQVzz/h, for the isotope's tabulated quadrupole moment Q (Stone, IAEA, INDC(NDS)-0833, 2021). A site's number counts its element's sites in the structure's order.", "Spin–orbit coupling is left out, which can move the gradients at and beside Pu. In our tests it moved some heavy elements' by next to nothing, and Bi's in Bi₂Se₃ by over half.", "The gradients are those of the magnetic state, whose order, uneven filling of the orbitals or slight distortion can give a site a gradient or an asymmetry that the structure's symmetry forbids. Where it makes a site's atoms differ, the largest is given. An NQR line leaves out the hyperfine field of that order, which would split it.", "Our tests had no ²H.", "The remaining notes are on the crystal's structure and ground state.", "A partly filled 5f shell has several states in r²SCAN, and a calculation can end in one that is up to 0.1 eV per atom above the lowest, with another gap and another ranking of the magnetic orders.", "r²SCAN puts the filled 5f levels of plutonium too high and the empty ones too low, so the real gap may be much wider than r²SCAN's.", "r²SCAN can choose the wrong magnetic order, or give one to a crystal that really has none."], "caution": "The crystal's structure or ground state is in some doubt; see the notes after the results.", "values": {"sites": {"Pu": {"Vzz_1e21_V_per_m2": null}, "Mn": {"Vzz_1e21_V_per_m2": 2.91, "asymmetry": 0.46, "Vzz_axis": "along c", "isotope": "55Mn", "quadrupole_coupling_size_MHz": 23.2, "highest_NQR_line_MHz": 6.7}, "Be": {"Vzz_1e21_V_per_m2": 0.6, "asymmetry": 0.03, "isotope": "9Be", "quadrupole_coupling_size_MHz": 0.765, "highest_NQR_line_MHz": 0.382}, "H1": {"Vzz_1e21_V_per_m2": -0.34, "asymmetry": 0.1, "isotope": "2H", "quadrupole_coupling_size_MHz": 0.024, "highest_NQR_line_MHz": 0.018}, "H2": {"Vzz_1e21_V_per_m2": 0.65, "asymmetry": 0.28, "isotope": "2H", "quadrupole_coupling_size_MHz": 0.045, "highest_NQR_line_MHz": 0.037}}}, "structure": {"cell": {"a": 4.044, "c": 6.232}, "sites": [["Pu", "1a", 0, 0, 0], ["Mn", "1b", 0, 0, 0.5], ["Be", "2d", "1/3", "2/3", 0.5], ["H", "2c", "1/3", "2/3", 0], ["H", "6k", 0.315, 0, 0.3433]], "relaxed_in": "r²SCAN", "starting_structure": "a calculated one from the Alexandria database"}, "ground_state": {"method": "r²SCAN", "program": "dft", "energy_above_hull_meV_per_atom": 23, "magnetic_order": "antiferromagnetic"}, "notes_on_the_results": {"notes": ["In 10²¹ V/m², Vzz comes out as −20.0 (asymmetry 0.35) at Pu. That isn't given as a value, since the f shell may be partly filled, and this calculation can't be relied on for which of its orbitals are filled.", "By Löwdin's projections, Mn's d orbitals hold 6.28 electrons, and dxy + dx²−y² − (dxz + dyz)/2 − dz² is +0.10, with z along the axis of Vzz. These counts move charge from anions to cations, so they compare only between sites with like neighbours, and to about 0.03 electron. A positive imbalance makes Vzz more positive, but uneven p orbitals, which aren't counted, often outweigh it.", "The remaining notes are on the crystal's structure and ground state.", "The crystal's relaxation moved far from the starting structure.", "The crystal's relaxation began in space group P-3 with 12 atoms in the primitive cell, and ended within 0.03 Å of the higher symmetry of space group P-31m.", "The ground state's moments on plutonium are the spins alone, without the orbital moments that spin–orbit coupling brings. The real moments on plutonium, and their order, may be quite different, or they may vanish."]}, "run_times": {"this_property": ["r²SCAN single point with electric field gradients (24 atoms, 576 k-points, spin-polarised): 2.3 min on 16 vCPUs (Intel Xeon).", "r²SCAN single point (24 atoms, 576 k-points, spin-polarised): 3.3 min on 16 vCPUs (Intel Xeon).", "Together these used 89 vCPU-minutes."]}}